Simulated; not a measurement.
{"pair": "Sc–Kr", "atomic_numbers": [21, 36], "series": ["Short-range repulsion between Sc and another atom", "Short-range repulsion between Kr and another atom"], "about": "The energy of two neutral atoms as they're pushed together, over that of the separate atoms in the same method. It sets how an ion scatters and slows in plasma etching, sputtering and implantation. Each value is that of the lowest electronic state found with the nuclei at rest. A real collision can be too fast to stay in that state, and can eject electrons, and in a solid the neighbours change the last few eV.", "method": "All-electron calculations in PySCF, spin-unrestricted, with scalar relativity (spin-free X2C), Gaussian nuclei, density fitting and no spin–orbit coupling. The basis is Dyall's uncontracted all-electron triple-zeta one, to which we added even-tempered diffuse functions, and d and f functions in its gaps. It has no counterpoise correction. Of the functionals, r²SCAN is the main one, and only ωB97M-V has a term for dispersion.", "search": "At each distance r²SCAN searched the spins and the numbers of filled σ, π, δ and φ orbitals, in the like double-zeta basis, with real orbitals and the symmetry C2v. It moved one electron at a time, tried the neighbouring distances' configurations and orbitals, and tried opposite spins on the two atoms. The other methods ranked up to twelve of its configurations within 2 eV of its lowest, in that basis. Its own lowest few and each of theirs were then run in the triple-zeta basis, where each method gives its lowest. They all start from r²SCAN's orbitals, so they can miss a state that it puts higher or lacks, as where Hartree–Fock would part the two spins further, or slide into another of the same symmetry. No solution's stability was tested, so one may be a saddle point, and too high. For each free atom, up to eight within 2 eV were run in every method. A d-block atom was also run from every high-spin filling of its s and d orbitals, and of their hybrids. Under about 100 eV, Hartree–Fock then made a like search of its own for the pair, and gives the lower of its two results. MP2 and CCSD(T) weren't run on that search's states.", "correlated_methods": "CCSD(T) is unrestricted MP2 in the triple-zeta basis, plus the difference between CCSD(T) and MP2 in the double-zeta one, without its highest empty orbitals. For the pair it's the lowest over the configurations that are lowest in r²SCAN, ωB97M-V or MP2. A run with an amplitude over 0.6 has broken down, and isn't counted, for the pair or for an atom. CCSD(T) also needs the same Hartree–Fock determinant in both bases. So under 100 eV it isn't given where a jump in the difference between their MP2 correlation energies suggests otherwise, as at about 0.2% of points. MP2 and CCSD(T) correlate the outer 29 of the 57 electrons, and are given only at distances where a gap still lies between those and the rest. In MP2 tests of four heavy pairs that freeze shallow shells, that raised the repulsion by up to 4% at 20 to 110 eV, and by up to 16% at a few eV.", "formulas": "ZBL, Kr–C and Molière aren't calculations of this pair. They're the general screened Coulomb formulas that simulators of sputtering and implantation use, with the last two on Firsov's screening length, as in SDTrimSP's manual (Mutzke et al., report IPP 2019-02).", "numerical_checks": "A sample of 89 pairs was searched again, about twice as widely. Atoms with open d shells are the hardest to search, and there is one such atom in 39 of those pairs, and two in 14. Of the sample's 1845 distances, the second search was over 0.05 eV lower at 5 (at worst by 0.08 eV, for Mg–La at 2.2 Å, or 4% of its energy of 2.11 eV), and the first at 4 (at worst by 0.12 eV, for Br–Zr at 2 Å, or 7.1% of its energy of -1.67 eV). At 24 test geometries of 12 pairs, a much finer grid, exact integrals on the same density, and dropping fewer nearly dependent functions each moved r²SCAN's repulsion by at most 0.004 eV, and at most 0.7%.", "lab_check": "This sort of pair hasn't been checked against measurements, which we have only for pairs of noble gases. Pairs of noble gases missed our check against 26 curves of 14 pairs, which were fitted to the scattering of fast beams between 1954 and 1974, and mostly come from one review (Leonas, Sov. Phys. Usp. 15, 266 (1973)). At the middles of those curves, from 0.4 to 78 eV, r²SCAN's closest approach is off by a mean 5.4% (the mark was 5%, the signed mean is +3.7% and the worst 13%), CCSD(T)'s by 5.4% and the ZBL formula's by 9.7%. In its changes between pairs, of a mean 0.61 Å, r²SCAN is off by 21% (the mark was a third), with the right sign in 219 of the 222 over 0.1 Å.", "free_atoms_in_r²SCAN": {"Sc": {"spin": 1, "highest_filled_level_eV": -3.69}, "Kr": {"spin": 0, "highest_filled_level_eV": -9.65}}, "energies_eV": [{"distance_Å": 0.25, "r²SCAN": 8169.1, "LDA": 8150.0, "PBE0": 8165.6, "ωB97M-V": 8170.5, "Hartree–Fock": 8179.3, "ZBL": 8187.2, "Kr–C": 8183.3, "Molière": 8138.6}, {"distance_Å": 0.3, "r²SCAN": 5344.2, "LDA": 5327.7, "PBE0": 5341.3, "ωB97M-V": 5345.5, "Hartree–Fock": 5353.4, "ZBL": 5332.7, "Kr–C": 5379.1, "Molière": 5522.9}, {"distance_Å": 0.35, "r²SCAN": 3711.2, "LDA": 3696.5, "PBE0": 3708.8, "ωB97M-V": 3712.7, "Hartree–Fock": 3720.9, "ZBL": 3623.7, "Kr–C": 3680.8, "Molière": 3923.1}, {"distance_Å": 0.4, "r²SCAN": 2612.4, "LDA": 2600.6, "PBE0": 2610.7, "ωB97M-V": 2613.9, "Hartree–Fock": 2621.0, "MP2": 2616.4, "CCSD(T)": 2617.4, "ZBL": 2545.4, "Kr–C": 2596.9, "Molière": 2878.6}, {"distance_Å": 0.45, "r²SCAN": 1837.2, "LDA": 1827.8, "PBE0": 1836.0, "ωB97M-V": 1838.7, "Hartree–Fock": 1843.5, "MP2": 1839.3, "CCSD(T)": 1840.3, "ZBL": 1836.3, "Kr–C": 1877.4, "Molière": 2162.6}, {"distance_Å": 0.5, "r²SCAN": 1331.6, "LDA": 1323.8, "PBE0": 1331.0, "ωB97M-V": 1333.3, "Hartree–Fock": 1337.4, "MP2": 1333.1, "CCSD(T)": 1334.1, "ZBL": 1354.0, "Kr–C": 1385.0, "Molière": 1653.3}, {"distance_Å": 0.6, "r²SCAN": 763.7, "LDA": 757.7, "PBE0": 763.6, "ωB97M-V": 765.5, "Hartree–Fock": 769.7, "MP2": 764.8, "CCSD(T)": 766.0, "ZBL": 775.1, "Kr–C": 791.6, "Molière": 1002.6}, {"distance_Å": 0.7, "r²SCAN": 476.7, "LDA": 471.6, "PBE0": 476.8, "ωB97M-V": 478.5, "Hartree–Fock": 483.6, "MP2": 477.6, "CCSD(T)": 479.1, "ZBL": 467.5, "Kr–C": 476.2, "Molière": 628.9}, {"distance_Å": 0.8, "r²SCAN": 309.8, "LDA": 305.1, "PBE0": 310.0, "ωB97M-V": 311.5, "Hartree–Fock": 317.6, "MP2": 310.3, "CCSD(T)": 312.2, "ZBL": 293.0, "Kr–C": 297.8, "Molière": 403.5}, {"distance_Å": 0.9, "r²SCAN": 203.3, "LDA": 198.9, "PBE0": 203.4, "ωB97M-V": 204.8, "Hartree–Fock": 210.1, "MP2": 203.6, "CCSD(T)": 205.3, "ZBL": 189.3, "Kr–C": 191.8, "Molière": 263.3}, {"distance_Å": 1.0, "r²SCAN": 134.0, "LDA": 131.0, "PBE0": 134.4, "ωB97M-V": 135.7, "Hartree–Fock": 139.4, "MP2": 134.8, "CCSD(T)": 136.0, "ZBL": 125.2, "Kr–C": 126.4, "Molière": 174.0}, {"distance_Å": 1.1, "r²SCAN": 91.27, "LDA": 88.27, "PBE0": 91.65, "ωB97M-V": 92.72, "Hartree–Fock": 96.36, "MP2": 92.16, "CCSD(T)": 93.12, "ZBL": 84.61, "Kr–C": 84.78, "Molière": 116.2}, {"distance_Å": 1.2, "r²SCAN": 63.64, "LDA": 60.87, "PBE0": 63.85, "ωB97M-V": 64.67, "Hartree–Fock": 68.79, "MP2": 64.28, "CCSD(T)": 65.05, "ZBL": 58.21, "Kr–C": 57.64, "Molière": 78.2}, {"distance_Å": 1.3, "r²SCAN": 44.1, "LDA": 41.63, "PBE0": 44.21, "ωB97M-V": 44.92, "Hartree–Fock": 48.92, "MP2": 44.58, "CCSD(T)": 45.32, "ZBL": 40.7, "Kr–C": 39.62, "Molière": 53.02}, {"distance_Å": 1.4, "r²SCAN": 30.79, "LDA": 28.65, "PBE0": 30.91, "ωB97M-V": 31.53, "Hartree–Fock": 35.11, "MP2": 31.21, "CCSD(T)": 31.91, "ZBL": 28.88, "Kr–C": 27.47, "Molière": 36.15}, {"distance_Å": 1.5, "r²SCAN": 21.56, "LDA": 19.7, "PBE0": 21.69, "ωB97M-V": 22.22, "Hartree–Fock": 25.33, "MP2": 22.06, "CCSD(T)": 22.6, "ZBL": 20.78, "Kr–C": 19.18, "Molière": 24.78}, {"distance_Å": 1.6, "r²SCAN": 15.08, "LDA": 13.46, "PBE0": 15.22, "ωB97M-V": 15.67, "Hartree–Fock": 18.3, "MP2": 15.69, "CCSD(T)": 16.02, "ZBL": 15.14, "Kr–C": 13.47, "Molière": 17.06}, {"distance_Å": 1.8, "r²SCAN": 7.315, "LDA": 6.127, "PBE0": 7.461, "ωB97M-V": 7.753, "Hartree–Fock": 9.534, "MP2": 7.839, "CCSD(T)": 7.986, "ZBL": 8.319, "Kr–C": 6.732, "Molière": 8.182}, {"distance_Å": 2.0, "r²SCAN": 3.528, "LDA": 2.666, "PBE0": 3.668, "ωB97M-V": 3.85, "Hartree–Fock": 5.029, "MP2": 3.908, "CCSD(T)": 3.978, "ZBL": 4.751, "Kr–C": 3.414, "Molière": 3.972}, {"distance_Å": 2.2, "r²SCAN": 1.731, "LDA": 1.079, "PBE0": 1.83, "ωB97M-V": 1.949, "Hartree–Fock": 2.766, "MP2": 1.978, "CCSD(T)": 2.028, "ZBL": 2.801, "Kr–C": 1.75, "Molière": 1.948}, {"distance_Å": 2.4, "r²SCAN": 0.905, "LDA": 0.406, "PBE0": 0.968, "ωB97M-V": 1.039, "Hartree–Fock": 1.641, "MP2": 1.054, "CCSD(T)": 1.076, "ZBL": 1.694, "Kr–C": 0.905, "Molière": 0.963}, {"distance_Å": 2.6, "r²SCAN": 0.496, "LDA": 0.139, "PBE0": 0.561, "ωB97M-V": 0.605, "Hartree–Fock": 1.054, "MP2": 0.609, "CCSD(T)": 0.621, "ZBL": 1.045, "Kr–C": 0.471, "Molière": 0.479}, {"distance_Å": 2.8, "r²SCAN": 0.292, "LDA": 0.034, "PBE0": 0.353, "ωB97M-V": 0.381, "Hartree–Fock": 0.726, "MP2": 0.379, "CCSD(T)": 0.39, "ZBL": 0.655, "Kr–C": 0.247, "Molière": 0.24}, {"distance_Å": 3.0, "r²SCAN": 0.182, "LDA": -0.013, "PBE0": 0.232, "ωB97M-V": 0.247, "Hartree–Fock": 0.524, "MP2": 0.243, "CCSD(T)": 0.256, "ZBL": 0.415, "Kr–C": 0.13, "Molière": 0.121}, {"distance_Å": 3.25, "r²SCAN": 0.103, "LDA": -0.044, "PBE0": 0.136, "ωB97M-V": 0.137, "Hartree–Fock": 0.356, "MP2": 0.135, "CCSD(T)": 0.15, "ZBL": 0.238, "Kr–C": 0.059, "Molière": 0.052}, {"distance_Å": 3.5, "r²SCAN": 0.057, "LDA": -0.059, "PBE0": 0.074, "ωB97M-V": 0.066, "Hartree–Fock": 0.24, "MP2": 0.066, "CCSD(T)": 0.082, "ZBL": 0.138, "Kr–C": 0.027, "Molière": 0.022}], "closest_approach": {"about": "The turning point of a head-on collision with that energy in the centre-of-mass frame, by interpolating each method's energies.", "values": [{"energy_eV": 1, "distance_Å": {"r²SCAN": 2.368, "LDA": 2.216, "PBE0": 2.389, "ωB97M-V": 2.413, "Hartree–Fock": 2.627, "MP2": 2.418, "CCSD(T)": 2.425, "ZBL": 2.619, "Kr–C": 2.37, "Molière": 2.389}, "formulas'_errors_in_%_of_r²SCAN's_distance": {"ZBL": 10.6, "Kr–C": 0.1, "Molière": 0.9}, "of_the_methods_but_Hartree–Fock": {"spread_in_%_of_r²SCAN's_distance": 8.8, "against_ZBL": "all stop the atoms closer together"}}, {"energy_eV": 3, "distance_Å": {"r²SCAN": 2.045, "LDA": 1.972, "PBE0": 2.057, "ωB97M-V": 2.072, "Hartree–Fock": 2.171, "MP2": 2.077, "CCSD(T)": 2.083, "ZBL": 2.173, "Kr–C": 2.038, "Molière": 2.078}, "formulas'_errors_in_%_of_r²SCAN's_distance": {"ZBL": 6.3, "Kr–C": -0.3, "Molière": 1.6}, "of_the_methods_but_Hartree–Fock": {"spread_in_%_of_r²SCAN's_distance": 5.4, "against_ZBL": "all stop the atoms closer together"}}, {"energy_eV": 10, "distance_Å": {"r²SCAN": 1.714, "LDA": 1.676, "PBE0": 1.718, "ωB97M-V": 1.727, "Hartree–Fock": 1.785, "MP2": 1.73, "CCSD(T)": 1.735, "ZBL": 1.737, "Kr–C": 1.685, "Molière": 1.745}, "formulas'_errors_in_%_of_r²SCAN's_distance": {"ZBL": 1.4, "Kr–C": -1.7, "Molière": 1.8}, "of_the_methods_but_Hartree–Fock": {"spread_in_%_of_r²SCAN's_distance": 3.4, "against_ZBL": "all stop the atoms closer together"}}, {"energy_eV": 30, "distance_Å": {"r²SCAN": 1.407, "LDA": 1.388, "PBE0": 1.408, "ωB97M-V": 1.414, "Hartree–Fock": 1.448, "MP2": 1.411, "CCSD(T)": 1.418, "ZBL": 1.389, "Kr–C": 1.376, "Molière": 1.449}, "formulas'_errors_in_%_of_r²SCAN's_distance": {"ZBL": -1.3, "Kr–C": -2.2, "Molière": 3.0}, "of_the_methods_but_Hartree–Fock": {"spread_in_%_of_r²SCAN's_distance": 2.1, "against_ZBL": "they disagree on the sign"}}, {"energy_eV": 100, "distance_Å": {"r²SCAN": 1.076, "LDA": 1.068, "PBE0": 1.077, "ωB97M-V": 1.08, "Hartree–Fock": 1.09, "MP2": 1.078, "CCSD(T)": 1.081, "ZBL": 1.057, "Kr–C": 1.058, "Molière": 1.138}, "formulas'_errors_in_%_of_r²SCAN's_distance": {"ZBL": -1.7, "Kr–C": -1.6, "Molière": 5.8}, "of_the_methods_but_Hartree–Fock": {"spread_in_%_of_r²SCAN's_distance": 1.2, "against_ZBL": "all stop the atoms farther apart"}}, {"energy_eV": 300, "distance_Å": {"r²SCAN": 0.808, "LDA": 0.804, "PBE0": 0.808, "ωB97M-V": 0.809, "Hartree–Fock": 0.814, "MP2": 0.808, "CCSD(T)": 0.809, "ZBL": 0.795, "Kr–C": 0.798, "Molière": 0.869}, "formulas'_errors_in_%_of_r²SCAN's_distance": {"ZBL": -1.6, "Kr–C": -1.1, "Molière": 7.6}, "of_the_methods_but_Hartree–Fock": {"spread_in_%_of_r²SCAN's_distance": 0.7, "against_ZBL": "all stop the atoms farther apart"}}, {"energy_eV": 1000, "distance_Å": {"r²SCAN": 0.549, "LDA": 0.548, "PBE0": 0.549, "ωB97M-V": 0.55, "Hartree–Fock": 0.55, "MP2": 0.549, "CCSD(T)": 0.55, "ZBL": 0.553, "Kr–C": 0.557, "Molière": 0.601}, "formulas'_errors_in_%_of_r²SCAN's_distance": {"ZBL": 0.7, "Kr–C": 1.4, "Molière": 9.3}, "of_the_methods_but_Hartree–Fock": {"spread_in_%_of_r²SCAN's_distance": 0.3, "against_ZBL": "all stop the atoms closer together"}}, {"energy_eV": 3000, "distance_Å": {"r²SCAN": 0.3802, "LDA": 0.3796, "PBE0": 0.3801, "ωB97M-V": 0.3803, "Hartree–Fock": 0.3807, "ZBL": 0.3762, "Kr–C": 0.3788, "Molière": 0.3931}, "formulas'_errors_in_%_of_r²SCAN's_distance": {"ZBL": -1.1, "Kr–C": -0.4, "Molière": 3.4}, "of_the_methods_but_Hartree–Fock": {"spread_in_%_of_r²SCAN's_distance": 0.2, "against_ZBL": "all stop the atoms farther apart"}}]}, "momentum_transfer_cross_section": {"about": "The classical scattering integral of 1 − cos θ over the impact area, at that energy in the centre-of-mass frame, by our own quadrature. A calculated curve counts only where it's positive, so the pair's attraction is left out. The nuclear stopping is the energy that the moving atom loses to one at rest, integrated over the impact area, and so is that area times half its loss in a head-on collision. It's for the elements' mean masses, and leaves out electronic stopping.", "values": [{"energy_eV": 100, "area_Å²": {"r²SCAN": 4.33, "LDA": 4.26, "PBE0": 4.34, "ωB97M-V": 4.36, "Hartree–Fock": 4.49, "MP2": 4.35, "CCSD(T)": 4.38, "ZBL": 4.15, "Kr–C": 4.15, "Molière": 4.73}, "formulas'_errors_in_%_of_r²SCAN's_area": {"ZBL": -4.2, "Kr–C": -4.2, "Molière": 9.2}, "nuclear_stopping": {"Sc on Kr": {"energy_in_the_laboratory_eV": 154, "eV_Å²": {"r²SCAN": 303.0, "ZBL": 290.0}}, "Kr on Sc": {"energy_in_the_laboratory_eV": 286, "eV_Å²": {"r²SCAN": 564.0, "ZBL": 540.0}}}}, {"energy_eV": 300, "area_Å²": {"r²SCAN": 2.52, "LDA": 2.49, "PBE0": 2.52, "ωB97M-V": 2.53, "Hartree–Fock": 2.56, "MP2": 2.52, "CCSD(T)": 2.53, "ZBL": 2.42, "Kr–C": 2.44, "Molière": 2.87}, "formulas'_errors_in_%_of_r²SCAN's_area": {"ZBL": -3.9, "Kr–C": -3.0, "Molière": 14.2}, "nuclear_stopping": {"Sc on Kr": {"energy_in_the_laboratory_eV": 461, "eV_Å²": {"r²SCAN": 527.0, "ZBL": 507.0}}, "Kr on Sc": {"energy_in_the_laboratory_eV": 859, "eV_Å²": {"r²SCAN": 983.0, "ZBL": 945.0}}}}, {"energy_eV": 1000, "area_Å²": {"r²SCAN": 1.23, "LDA": 1.22, "PBE0": 1.23, "ωB97M-V": 1.23, "Hartree–Fock": 1.24, "MP2": 1.23, "CCSD(T)": 1.23, "ZBL": 1.22, "Kr–C": 1.24, "Molière": 1.47}, "formulas'_errors_in_%_of_r²SCAN's_area": {"ZBL": -0.4, "Kr–C": 0.9, "Molière": 19.2}, "nuclear_stopping": {"Sc on Kr": {"energy_in_the_laboratory_eV": 1536, "eV_Å²": {"r²SCAN": 858.0, "ZBL": 855.0}}, "Kr on Sc": {"energy_in_the_laboratory_eV": 2864, "eV_Å²": {"r²SCAN": 1600.0, "ZBL": 1590.0}}}}, {"energy_eV": 3000, "area_Å²": {"r²SCAN": 0.597, "LDA": 0.595, "PBE0": 0.596, "ωB97M-V": 0.597, "Hartree–Fock": 0.598, "ZBL": 0.595, "Kr–C": 0.604, "Molière": 0.68}, "formulas'_errors_in_%_of_r²SCAN's_area": {"ZBL": -0.2, "Kr–C": 1.3, "Molière": 13.9}, "nuclear_stopping": {"Sc on Kr": {"energy_in_the_laboratory_eV": 4609, "eV_Å²": {"r²SCAN": 1250.0, "ZBL": 1250.0}}, "Kr on Sc": {"energy_in_the_laboratory_eV": 8592, "eV_Å²": {"r²SCAN": 2330.0, "ZBL": 2320.0}}}}]}, "electronic_states": {"about": "In r²SCAN. The screening is the energy as a share of the bare nuclei's repulsion. The spin is the excess of electrons with one spin over those with the other, or 2S. Where S² is well over S(S + 1), the determinant mixes several spin states, and its spin needn't be the true ground state's. Other methods' spins are given where their lowest configuration's differs. A dipole is positive if the second atom's end is. The next configuration's energy is over the lowest's, and is given only where one that was run lies within 1 eV. It has to differ in its numbers of σ, π, δ or φ electrons, or of doubly filled orbitals.", "values": [{"distance_Å": 0.25, "screening": 0.188, "electrons": "24 σ, 24 π, 9 δ", "spin": 1, "S²": 0.75, "highest_filled_level_eV": -1.59, "dipole_D": 0.38, "next_configuration_eV": 0.02, "starts_tried": 12}, {"distance_Å": 0.3, "screening": 0.147, "electrons": "24 σ, 25 π, 8 δ", "spin": 1, "S²": 0.79, "highest_filled_level_eV": -2.33, "dipole_D": 2.73, "next_configuration_eV": 0.02, "starts_tried": 11}, {"distance_Å": 0.35, "screening": 0.119, "electrons": "25 σ, 24 π, 8 δ", "spin": 1, "S²": 0.77, "highest_filled_level_eV": -2.58, "dipole_D": 1.6, "next_configuration_eV": 0.1, "starts_tried": 12}, {"distance_Å": 0.4, "screening": 0.096, "electrons": "25 σ, 24 π, 8 δ", "spin": 1, "S²": 0.75, "highest_filled_level_eV": -3.13, "dipole_D": 0.22, "starts_tried": 6}, {"distance_Å": 0.45, "screening": 0.0759, "electrons": "25 σ, 24 π, 8 δ", "spin": 1, "S²": 0.75, "highest_filled_level_eV": -3.06, "dipole_D": 0.32, "starts_tried": 6}, {"distance_Å": 0.5, "screening": 0.0612, "electrons": "25 σ, 24 π, 8 δ", "spin": 1, "S²": 0.75, "highest_filled_level_eV": -2.97, "dipole_D": 0.66, "starts_tried": 6}, {"distance_Å": 0.6, "screening": 0.0421, "electrons": "25 σ, 24 π, 8 δ", "spin": 1, "S²": 0.75, "highest_filled_level_eV": -2.83, "dipole_D": 1.41, "starts_tried": 6}, {"distance_Å": 0.7, "screening": 0.0307, "electrons": "25 σ, 24 π, 8 δ", "spin": 1, "S²": 0.75, "highest_filled_level_eV": -2.78, "dipole_D": 1.96, "next_configuration_eV": 0.7, "starts_tried": 6}, {"distance_Å": 0.8, "screening": 0.0228, "electrons": "24 σ, 25 π, 8 δ", "spin": 1, "S²": 0.76, "highest_filled_level_eV": -2.42, "dipole_D": 0.26, "next_configuration_eV": 0.0, "starts_tried": 18}, {"distance_Å": 0.9, "screening": 0.0168, "electrons": "25 σ, 24 π, 8 δ", "spin": 1, "S²": 0.75, "highest_filled_level_eV": -3.09, "dipole_D": 1.18, "spin_in_other_methods": {"Hartree–Fock": 5}, "next_configuration_eV": 0.08, "starts_tried": 21}, {"distance_Å": 1.0, "screening": 0.0123, "electrons": "25 σ, 26 π, 6 δ", "spin": 5, "S²": 8.76, "highest_filled_level_eV": -3.9, "dipole_D": 0.61, "spin_in_other_methods": {"LDA": 1}, "next_configuration_eV": 0.47, "starts_tried": 21}, {"distance_Å": 1.1, "screening": 0.00922, "electrons": "26 σ, 25 π, 6 δ", "spin": 5, "S²": 8.76, "highest_filled_level_eV": -3.27, "dipole_D": 0.87, "spin_in_other_methods": {"LDA": 3, "PBE0": 3, "ωB97M-V": 3, "CCSD(T)": 3}, "next_configuration_eV": 0.01, "starts_tried": 24}, {"distance_Å": 1.2, "screening": 0.00702, "electrons": "27 σ, 24 π, 6 δ", "spin": 3, "S²": 3.76, "highest_filled_level_eV": -3.31, "dipole_D": 0.27, "spin_in_other_methods": {"LDA": 1, "PBE0": 1, "ωB97M-V": 1, "Hartree–Fock": 5, "MP2": 1, "CCSD(T)": 1}, "next_configuration_eV": 0.09, "starts_tried": 23}, {"distance_Å": 1.3, "screening": 0.00527, "electrons": "28 σ, 24 π, 5 δ", "spin": 1, "S²": 0.76, "highest_filled_level_eV": -2.94, "dipole_D": -0.5, "next_configuration_eV": 0.68, "starts_tried": 15}, {"distance_Å": 1.4, "screening": 0.00396, "electrons": "28 σ, 24 π, 5 δ", "spin": 1, "S²": 0.76, "highest_filled_level_eV": -2.55, "dipole_D": -0.46, "next_configuration_eV": 0.51, "starts_tried": 14}, {"distance_Å": 1.5, "screening": 0.00297, "electrons": "28 σ, 24 π, 5 δ", "spin": 1, "S²": 0.76, "highest_filled_level_eV": -2.41, "dipole_D": -0.17, "next_configuration_eV": 0.31, "starts_tried": 18}, {"distance_Å": 1.6, "screening": 0.00222, "electrons": "28 σ, 24 π, 5 δ", "spin": 1, "S²": 0.77, "highest_filled_level_eV": -2.41, "dipole_D": 0.27, "next_configuration_eV": 0.25, "starts_tried": 18}, {"distance_Å": 1.8, "screening": 0.00121, "electrons": "28 σ, 24 π, 5 δ", "spin": 1, "S²": 0.8, "highest_filled_level_eV": -2.6, "dipole_D": 1.41, "next_configuration_eV": 0.17, "starts_tried": 18}, {"distance_Å": 2.0, "screening": 0.000648, "electrons": "28 σ, 24 π, 5 δ", "spin": 1, "S²": 0.87, "highest_filled_level_eV": -2.85, "dipole_D": 2.62, "next_configuration_eV": 0.18, "starts_tried": 21}, {"distance_Å": 2.2, "screening": 0.00035, "electrons": "28 σ, 24 π, 5 δ", "spin": 1, "S²": 0.96, "highest_filled_level_eV": -3.05, "dipole_D": 3.5, "next_configuration_eV": 0.06, "starts_tried": 21}, {"distance_Å": 2.4, "screening": 0.0002, "electrons": "28 σ, 24 π, 5 δ", "spin": 1, "S²": 1.02, "highest_filled_level_eV": -3.19, "dipole_D": 3.93, "next_configuration_eV": 0.0, "starts_tried": 19}, {"distance_Å": 2.6, "screening": 0.000118, "electrons": "28 σ, 25 π, 4 δ", "spin": 1, "S²": 1.25, "highest_filled_level_eV": -3.15, "dipole_D": 2.87, "next_configuration_eV": 0.04, "starts_tried": 19}, {"distance_Å": 2.8, "screening": 7.51e-05, "electrons": "28 σ, 25 π, 4 δ", "spin": 1, "S²": 1.26, "highest_filled_level_eV": -3.27, "dipole_D": 2.57, "next_configuration_eV": 0.07, "starts_tried": 19}, {"distance_Å": 3.0, "screening": 5.02e-05, "electrons": "28 σ, 25 π, 4 δ", "spin": 1, "S²": 1.26, "highest_filled_level_eV": -3.37, "dipole_D": 2.17, "next_configuration_eV": 0.08, "starts_tried": 18}, {"distance_Å": 3.25, "screening": 3.09e-05, "electrons": "28 σ, 25 π, 4 δ", "spin": 1, "S²": 1.25, "highest_filled_level_eV": -3.47, "dipole_D": 1.65, "next_configuration_eV": 0.08, "starts_tried": 18}, {"distance_Å": 3.5, "screening": 1.82e-05, "electrons": "28 σ, 25 π, 4 δ", "spin": 1, "S²": 1.23, "highest_filled_level_eV": -3.54, "dipole_D": 1.19, "next_configuration_eV": 0.06, "starts_tried": 20}]}, "convergence_with_the_basis": [{"distance_Å": 0.4, "r²SCAN_eV": {"double_zeta": 2633.9, "triple_zeta": 2612.4, "quadruple_zeta": 2611.2}, "triple_over_quadruple_in_%": 0.0}, {"distance_Å": 0.8, "r²SCAN_eV": {"double_zeta": 314.3, "triple_zeta": 309.8, "quadruple_zeta": 309.0}, "triple_over_quadruple_in_%": 0.3}, {"distance_Å": 1.4, "r²SCAN_eV": {"double_zeta": 31.29, "triple_zeta": 30.79, "quadruple_zeta": 30.69}, "triple_over_quadruple_in_%": 0.3}, {"distance_Å": 2.0, "r²SCAN_eV": {"double_zeta": 3.558, "triple_zeta": 3.528, "quadruple_zeta": 3.507}, "triple_over_quadruple_in_%": 0.6}], "against_VASP": {"about": "How close VASP's PAW files can come. These are other runs than those above: r²SCAN without spin and with Fermi smearing of 0.3 eV, for the pair and its atoms, so that both codes treat spin and occupations alike. The values are free energies. VASP had its PBE-made files, a cubic box of 11 Å and the stated cutoff. Its error is against PySCF with all electrons, and includes those of its frozen cores, its overlapping spheres, its cutoff and its box, and that of PySCF's basis. The box's reached 3.5% in tests with Cs, at 3 eV. VASP's error is given as a percentage only where the all-electron repulsion is over 3 eV. A null is a run that didn't converge or finish, as VASP's may not where its spheres overlap far.", "values": [{"distance_Å": 0.9, "all_electrons_eV": 203.0, "VASP_eV": {"Sc and Kr at 400 eV": 112.8, "Sc_sv and Kr at 400 eV": 190.7, "Sc_sv_GW and Kr_GW at 900 eV": 187.4}, "error_in_%": {"Sc and Kr at 400 eV": -44.4, "Sc_sv and Kr at 400 eV": -6.1, "Sc_sv_GW and Kr_GW at 900 eV": -7.7}}, {"distance_Å": 1.0, "all_electrons_eV": 134.6, "VASP_eV": {"Sc and Kr at 400 eV": 93.18, "Sc_sv and Kr at 400 eV": 134.0, "Sc_sv_GW and Kr_GW at 900 eV": 125.7}, "error_in_%": {"Sc and Kr at 400 eV": -30.8, "Sc_sv and Kr at 400 eV": -0.4, "Sc_sv_GW and Kr_GW at 900 eV": -6.6}}, {"distance_Å": 1.1, "all_electrons_eV": 91.6, "VASP_eV": {"Sc and Kr at 400 eV": 77.56, "Sc_sv and Kr at 400 eV": 95.9, "Sc_sv_GW and Kr_GW at 900 eV": 86.64}, "error_in_%": {"Sc and Kr at 400 eV": -15.3, "Sc_sv and Kr at 400 eV": 4.7, "Sc_sv_GW and Kr_GW at 900 eV": -5.4}}, {"distance_Å": 1.2, "all_electrons_eV": 63.59, "VASP_eV": {"Sc and Kr at 400 eV": 63.03, "Sc_sv and Kr at 400 eV": 68.63, "Sc_sv_GW and Kr_GW at 900 eV": 61.17}, "error_in_%": {"Sc and Kr at 400 eV": -0.9, "Sc_sv and Kr at 400 eV": 7.9, "Sc_sv_GW and Kr_GW at 900 eV": -3.8}}, {"distance_Å": 1.3, "all_electrons_eV": 43.99, "VASP_eV": {"Sc and Kr at 400 eV": 48.26, "Sc_sv and Kr at 400 eV": 48.09, "Sc_sv_GW and Kr_GW at 900 eV": 42.93}, "error_in_%": {"Sc and Kr at 400 eV": 9.7, "Sc_sv and Kr at 400 eV": 9.3, "Sc_sv_GW and Kr_GW at 900 eV": -2.4}}, {"distance_Å": 1.4, "all_electrons_eV": 30.63, "VASP_eV": {"Sc and Kr at 400 eV": 35.26, "Sc_sv and Kr at 400 eV": 33.37, "Sc_sv_GW and Kr_GW at 900 eV": 30.27}, "error_in_%": {"Sc and Kr at 400 eV": 15.1, "Sc_sv and Kr at 400 eV": 8.9, "Sc_sv_GW and Kr_GW at 900 eV": -1.2}}, {"distance_Å": 1.5, "all_electrons_eV": 21.36, "VASP_eV": {"Sc and Kr at 400 eV": 24.81, "Sc_sv and Kr at 400 eV": 23.0, "Sc_sv_GW and Kr_GW at 900 eV": 21.31}, "error_in_%": {"Sc and Kr at 400 eV": 16.1, "Sc_sv and Kr at 400 eV": 7.6, "Sc_sv_GW and Kr_GW at 900 eV": -0.3}}, {"distance_Å": 1.6, "all_electrons_eV": 14.88, "VASP_eV": {"Sc and Kr at 400 eV": 17.06, "Sc_sv and Kr at 400 eV": 15.79, "Sc_sv_GW and Kr_GW at 900 eV": 14.91}, "error_in_%": {"Sc and Kr at 400 eV": 14.7, "Sc_sv and Kr at 400 eV": 6.2, "Sc_sv_GW and Kr_GW at 900 eV": 0.2}}, {"distance_Å": 1.8, "all_electrons_eV": 7.131, "VASP_eV": {"Sc and Kr at 400 eV": 7.791, "Sc_sv and Kr at 400 eV": 7.421, "Sc_sv_GW and Kr_GW at 900 eV": 7.145}, "error_in_%": {"Sc and Kr at 400 eV": 9.3, "Sc_sv and Kr at 400 eV": 4.1, "Sc_sv_GW and Kr_GW at 900 eV": 0.2}}, {"distance_Å": 2.0, "all_electrons_eV": 3.377, "VASP_eV": {"Sc and Kr at 400 eV": 3.486, "Sc_sv and Kr at 400 eV": 3.483, "Sc_sv_GW and Kr_GW at 900 eV": 3.365}, "error_in_%": {"Sc and Kr at 400 eV": 3.3, "Sc_sv and Kr at 400 eV": 3.2, "Sc_sv_GW and Kr_GW at 900 eV": -0.4}}, {"distance_Å": 2.2, "all_electrons_eV": 1.608, "VASP_eV": {"Sc and Kr at 400 eV": 1.563, "Sc_sv and Kr at 400 eV": 1.651, "Sc_sv_GW and Kr_GW at 900 eV": 1.594}}]}, "run_times": ["a free atom's levels in PySCF, in r²SCAN and then Hartree–Fock, to choose its frozen core, 2 runs (1 atoms): 3 to 15 s each on 16 vCPUs (AMD EPYC, Intel Xeon).", "all-electron runs of a free atom in PySCF: a search of its configurations in r²SCAN, and then LDA, PBE0, ωB97M-V, Hartree–Fock, MP2 and CCSD(T), 2 runs (1 atoms): 10 to 42 s each on 16 vCPUs (AMD EPYC).", "all-electron runs of the pair at each distance in PySCF: a search of its configurations in r²SCAN, and then LDA, PBE0, ωB97M-V, Hartree–Fock, MP2 and CCSD(T) (2 atoms): 4,125 s on 32 vCPUs (AMD EPYC).", "a search of the pair's configurations, in all-electron Hartree–Fock in PySCF (2 atoms): 1,421 s on 16 vCPUs (AMD EPYC).", "all-electron runs of a free atom in PySCF, from each high-spin filling of its s and d orbitals: r²SCAN, LDA, PBE0, ωB97M-V, Hartree–Fock, MP2 and CCSD(T) (1 atoms): 57 s on 16 vCPUs (AMD EPYC).", "all-electron r²SCAN single points without spin in PySCF, of the pair and its atoms (2 atoms): 107 s on 16 vCPUs (AMD EPYC)."]}